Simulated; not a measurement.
{"formula": "Pb", "space_group": "Fm-3m", "property": "relaxed structure and ground state", "method": {"name": "PBE+D3", "program": "dft", "in_general": "The crystal is relaxed with density functional theory in a plane-wave PAW code, using PBE+D3, with spin. That is PBE, a GGA functional, with the D3(BJ) correction for dispersion forces. DFT starts from a learned potential's guess (PET-MAD or PET-OMat) where that lies near the starting structure, and from the starting structure too where the guess goes far. A few collinear magnetic orders are tried wherever a moment survives, and the relaxation keeps the starting symmetry unless such an order lowers it. All this is at 0 K, for perfectly ordered crystals, without zero-point energy, spin–orbit coupling or a Hubbard U."}, "structure": {"cell": {"a": 4.96}, "sites": [["Pb", "4a", 0, 0, 0]], "relaxed_in": "PBE+D3", "starting_structure": "a measured one from the Crystallography Open Database", "before_relaxation": {"space_group": "Fm-3m", "cell": {"a": 4.95}, "sites": [["Pb", "4a", 0, 0, 0]]}}, "values": {"volume_Å3_per_atom": 30.51, "density_g_per_cm3": 11.28, "formation_energy_eV_per_atom": 0.0, "band_gap_eV": 0.0, "magnetic_order": "none"}, "measured": ["Measured at an unlisted temperature: a = 4.950 Å (Bouad et al., Journal of Solid State Chemistry 173, 189, 2003; COD 1531228). The relaxed volume is 0.6% larger."], "notes_on_the_results": {"notes": ["Relaxed Pb: space group Fm-3m, 1 atom in the primitive cell, 30.51 Å³ per atom, 11.28 g/cm³", "Neighbours: Pb has 12 Pb at 3.51 Å [cuboctahedron].", "Formation energy: 0.000 eV per atom, from fcc Pb (space group Fm-3m).", "Magnetism: no moments survive from a start with parallel spins.", "Band gap (PBE+D3): none, so it is a metal. The density of states at the Fermi level, averaged over about 0.1 eV, is 0.50 per eV per atom."]}, "run_times": {"this_calculation": ["PBE+D3 single point (1 atom, 7×7×7 k-mesh, spin-polarised): 1 s on 4 vCPUs (AMD EPYC).", "PBE+D3 relaxation, 2 runs (1 atom): 3 s (14×14×14 k-mesh, 4 steps) and 4 s (19×19×19 k-mesh, 3 steps) on 4 vCPUs (AMD EPYC).", "PBE+D3 single point with band energies (1 atom, 11×11×11 k-mesh, bands at 232 k-points): 1 s on 4 vCPUs (AMD EPYC).", "s-dftd3, D3 dispersion energies at several volumes (1 atom): 1 s on 4 vCPUs (AMD EPYC).", "Together these used 40 vCPU-seconds."]}}